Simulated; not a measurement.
{"formula": "La2NiAuC", "space_group": "P4/mmm", "property": "electric field gradients and quadrupole couplings", "method": {"name": "r²SCAN", "program": "our DFT code", "known_error": "These runs use's own PAW data, which differ from the ground state's."}, "notes": ["The gradients are for atoms at rest. Vzz is the tensor's principal value of largest size. A coupling is the size of eQVzz/h, for the isotope's tabulated quadrupole moment Q (Stone, IAEA, INDC(NDS)-0833, 2021).", "Spin–orbit coupling is left out, which can move the gradients at and beside Au. In our tests it moved some heavy elements' by next to nothing, and Bi's in Bi₂Se₃ by over half."], "caution": "Some of these results are doubtful; see the notes after them.", "values": {"sites": {"La": {"Vzz_1e21_V_per_m2": -27.8, "asymmetry": 0.21, "isotope": "139La", "quadrupole_coupling_size_MHz": 138, "highest_NQR_line_MHz": 29.5}, "Ni": {"Vzz_1e21_V_per_m2": -5.56, "asymmetry": 0.0, "isotope": "61Ni", "quadrupole_coupling_size_MHz": 21.8, "highest_NQR_line_MHz": 10.9}, "Au": {"Vzz_1e21_V_per_m2": -4.64, "asymmetry": 0.0, "Vzz_axis": "along c", "isotope": "197Au", "quadrupole_coupling_size_MHz": 61.4, "highest_NQR_line_MHz": 30.7}, "C": {"Vzz_1e21_V_per_m2": -2.68, "asymmetry": 0.0}}}, "structure": {"cell": {"a": 5.382, "c": 3.652}, "sites": [["La", "2e", 0, 0.5, 0.5], ["Ni", "1a", 0, 0, 0], ["Au", "1c", 0.5, 0.5, 0], ["C", "1b", 0, 0, 0.5]], "relaxed_in": "r²SCAN", "starting_structure": "a calculated one from the Alexandria database"}, "ground_state": {"method": "r²SCAN", "program": "our DFT code", "energy_above_hull_meV_per_atom": 38, "magnetic_order": "none"}, "notes_on_the_results": {"notes": ["By Löwdin's projections in our DFT code, Au's d orbitals hold 9.61 electrons, and dxy + dx²−y² − (dxz + dyz)/2 − dz² is +0.01, with z along the axis of Vzz. These counts move charge from anions to cations, so they compare only between sites with like neighbours, and to about 0.03 electron. A positive imbalance makes Vzz more positive, but uneven p orbitals, which aren't counted, often outweigh it.", "The gradient at Au is less sure than the known error says. Those of linear gold(I) were 11 to 38% too small, and those of square-planar gold(III) up to 1.9 mm/s off, most of all where the measured one is near zero.", "The gradient at Ni is less sure than the known error says. In our repeats of gradients over 0.3 × 10²¹ V/m² that passed our other checks, our DFT code's and VASP's sizes differed by over a quarter at 17 of 48 sites of Ni, against 4% of the sites of most other elements.", "At La, Ni and C, a coarser mesh of k-points may change the gradient by up to a quarter, or by 0.04 × 10²¹ V/m² where it is small."]}, "run_times": {"this_property": ["Our DFT code, r²SCAN single point with electric field gradients (5 atoms, 3,630 k-points): 25 s on 4 vCPUs (Intel Xeon).", "Our DFT code, r²SCAN single point with electric field gradients on a coarser k-mesh as a check (5 atoms, 1,764 k-points): 46 s on 4 vCPUs (Intel Xeon).", "Our DFT code, r²SCAN single point (5 atoms, 882 k-points): 24 s on 4 vCPUs (Intel Xeon).", "Together these used 6.3 vCPU-minutes."]}}